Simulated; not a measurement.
{"formula": "Ag2RuO4", "space_group": "C2/m", "property": "Mössbauer parameters", "of": {"nucleus": "99Ru"}, "method": {"name": "r²SCAN", "program": "dft", "known_error": "In our tests its isomer shifts missed 11 measured ones by 0.06 mm/s on average, of a range of 1.9."}, "notes": ["The parameters are for atoms at rest. Velocities are for the γ ray of 89.4 keV. The coupling is eQVzz, for the excited level's tabulated quadrupole moment Q of +231 mb (Stone, IAEA, INDC(NDS)-0833, 2021).", "The isomer shift is against Ru metal, from the density at the nucleus by a straight line that is fitted to the measured shifts of 11 sites. Four of those are complex ions, which we calculated in salts of our own choice. We haven't compared this nucleus's calculated couplings with measured ones.", "Where the asymmetry is near 1, the signs and Vzz's axis say little.", "The remaining notes are on the crystal's structure and ground state.", "r²SCAN puts Cu's and Ag's filled d levels too high, so such a compound's gap is typically 0.8 to 1.5 eV too narrow, and can close."], "values": {"sites": {"Ru": {"isomer_shift_mm_per_s": 0.14, "quadrupole_coupling_mm_per_s": 0.56, "Vzz_1e21_V_per_m2": 7.18, "asymmetry": 0.82, "Vzz_axis": "at 26° to its shortest bond (to O)"}}}, "structure": {"cell": {"a": 12.192, "b": 3.055, "c": 5.128, "beta": 112.44}, "sites": [["Ag", "4i", 0.3072, 0, 0.3383], ["Ru", "2a", 0, 0, 0], ["O", "4i", 0.1439, 0, 0.9707], ["O", "4i", 0.4486, 0, 0.7349]], "relaxed_in": "r²SCAN", "starting_structure": "a guess, made by putting other elements into another crystal's structure, and relaxing or resizing it with learned potentials"}, "ground_state": {"method": "r²SCAN", "program": "dft", "energy_above_hull_meV_per_atom": 20, "magnetic_order": "none"}, "notes_on_the_results": {"notes": ["By Löwdin's projections, Ru's d orbitals hold 6.05 electrons, and dxy + dx²−y² − (dxz + dyz)/2 − dz² is +0.50, with z along the axis of Vzz. These counts move charge from anions to cations, so they compare only between sites with like neighbours, and to about 0.03 electron. A positive imbalance makes Vzz more positive, but uneven p orbitals, which aren't counted, often outweigh it."]}, "run_times": {"this_property": ["r²SCAN single point with electric field gradients, 2 runs (7 atoms): 14 s (2,496 k-points) and 23 s (5,120 k-points) on 16 vCPUs (AMD EPYC).", "r²SCAN single point (7 atoms, 1,080 k-points): 9 s on 16 vCPUs (AMD EPYC).", "Together these used 12 vCPU-minutes."]}}